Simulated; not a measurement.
{"formula": "Mg2SiO4", "space_group": "Pnma", "property": "point defect", "of": {"defect": "interstitial Si"}, "method": {"name": "r²SCAN supercell at one k-point, searched from several starting structures in PBEsol, corrected for its size, and set against HSE06's band edges", "program": "VASP 6.6.1, with our DFT code for the band edges and the permittivity, and pydefect 0.10.1 for the correction", "known_error": "This sort of defect wasn't checked systematically, but donors' levels deeper than 0.1 eV were 0.4 eV from measured ones on average, and anion vacancies' 0.6 eV; formation energies were 0.5 eV off for Schottky and Frenkel pairs, nearly all in halides, and a like calculation of neutral oxygen vacancies was 0.8 eV off."}, "notes": ["Charges from +4 to 0 were calculated, in a supercell of 112 atoms whose images lie 11.2 Å apart. There, at one mean-value k-point, away from Γ, VASP relaxed 19 defect structures with PBEsol, and then, with r²SCAN, the best at each charge that the defect held. A relaxation stops, often at its first step in the second functional, once it is predicted to gain under 4 meV more in the first or 8 meV in the second, and that gain is counted. One that runs out of steps may have up to 50 meV left. The size correction (after Kumagai and Oba) uses a static permittivity of 6.7 to 7.2 by axis.", "The remaining notes are on the crystal's structure and ground state.", "The gap in r²SCAN is typically 20 to 30% too narrow, by our tests."], "caution": "Some of these results are doubtful; see the notes after them.", "structure": {"cell": {"a": 10.184, "b": 5.974, "c": 4.752}, "sites": [["Mg", "4a", 0, 0, 0], ["Mg", "4c", 0.2232, 0.25, 0.4913], ["Si", "4c", 0.4062, 0.25, 0.9259], ["O", "4c", 0.0535, 0.25, 0.7221], ["O", "4c", 0.4085, 0.25, 0.2659], ["O", "8d", 0.163, 0.5326, 0.2764]], "relaxed_in": "r²SCAN", "starting_structure": "a measured one from the Crystallography Open Database"}, "values": {"host_band_gap_eV": 6.7, "stable_charges": [4, 3, 2, 1, 0], "further_charges_may_be_stable": true, "transition_levels": [{"charges": "+4/+3", "above_valence_band_eV": 3.01, "below_conduction_band_eV": 3.69}, {"charges": "+3/+2", "above_valence_band_eV": 3.09, "below_conduction_band_eV": 3.61}, {"charges": "+2/+1", "above_valence_band_eV": 4.79, "below_conduction_band_eV": 1.91}, {"charges": "+1/0", "above_valence_band_eV": 5.0, "below_conduction_band_eV": 1.7}], "formation_energy_with_fermi_level_at_valence_band_top_eV": {"+4": -8.49, "+3": -5.49, "+2": -2.4, "+1": 2.38, "0": 7.38}, "formation_energy_with_fermi_level_in_mid_gap_eV": 4.29, "growth_for_these_energies": {"favours_the_defect": "most", "chemical_potentials_from_elements_at_0_K_eV": {"Si": 0.0}, "in_equilibrium_with": ["elemental Si"]}, "opposite_growth": {"chemical_potentials_from_elements_at_0_K_eV": {"Si": -7.46}, "in_equilibrium_with": ["O₂ gas at 1000 K and 1 bar", "solid MgO from the Materials Project"], "adds_to_formation_energy_eV": 7.46}, "unpaired_electrons": {"+4": 0, "+3": 1, "+2": 0, "+1": 1, "0": 0}, "capture_of_a_carrier": {"charge_before": 3, "captures": "electron", "zero_phonon_line_eV": 3.61, "relaxation_energy_eV": 1.7, "mean_phonon_energy_meV": 64, "huang_rhys_factor": 26.5, "classical_barrier_to_nonradiative_capture_eV": 0.54, "emission_peak_if_radiative_eV": 1.91, "emission_width_at_300_K_eV": 0.84}}, "ground_state": {"method": "r²SCAN", "program": "our DFT code", "energy_above_hull_meV_per_atom": 0, "magnetic_order": "none"}, "notes_on_the_results": {"notes": ["Aligned by the mean electrostatic potential, HSE06's valence-band top lies 0.86 eV below r²SCAN's, and its conduction-band bottom 0.19 eV above r²SCAN's, whose gap is 5.65 eV with the supercell's settings. Unless it is said below, a deep level stays put while those edges move, so its depth changes by that edge's shift.", "At a charge of +2, it has 4 O at 1.79 to 1.92 Å, and one Mg atom has moved 1.3 Å away from it. At a charge of +1, with one unpaired electron and 50% of the atoms' spin on one Si, it has 3 O at 1.85 to 2.05 Å, and one Mg atom has moved 1.1 Å away from it. At a charge of +3, with one unpaired electron and 74% of the atoms' spin on one Si and two O, it has 4 O at 1.72 to 1.77 Å, and one Mg atom has moved 1.4 Å away from it. At a charge of +4, it has 4 O at 1.63 to 1.66 Å, and one Mg atom has moved 1.6 Å away from it. At a charge of 0, it has 2 O at 1.81 to 1.93 Å.", "At a charge of +3 the defect can capture an electron from the conduction-band bottom, which frees 3.61 eV. The atoms then move, by 2.1 amu^½ Å in mass-weighted distance, and give 1.70 eV to phonons, so the emission peaks at 1.91 eV. Of that relaxation, 0.41 eV is the correction for the cell's size, mostly for the ions' polarisation beyond it. The motion and its forces are only those within the cell. By the forces that set off that motion, the phonons' mean energy is 64 meV, and so the Huang–Rhys factor is 27. That makes the band 0.78 eV wide at half its height in the cold, and 0.84 eV at 300 K. The two states' parabolas cross 0.54 eV up, which is the classical barrier to capture without light. Any error in HSE06's gap passes into these energies. Stiff modes rule the phonons' mean energy, so the Huang–Rhys factor is a lower bound. In our tests in GaN, this method's emission peaks were 0.15 to 0.9 eV too low.", "No run was made at a negative charge, since the search stops where PBEsol shows no level of the defect's own for more electrons, so such a state isn't ruled out.", "O₂ is taken as no richer than at 1000 K and 1 bar, and all else is at 0 K. With the Fermi level less than 2.12 eV above the valence-band top its energy is below zero, so it would form until it had pushed the Fermi level back.", "The size correction reaches 4.7 eV, so the energy at a charge of +4 and +3 is less sure. The charges +3 and +1 are stable by 0.11 eV at most, which is within this method's error, so they may not all be stable. Each charge's spin was chosen in PBEsol, at a k-point that splits degenerate levels, so a higher one may be the true one. Only its likeliest places were calculated, so a lower one may have been missed. Only the nearest neighbours are listed, so longer bonds may be left out. HSE06 often makes so wide a gap too narrow, by a few tenths of an eV or, in the widest, by over 2 eV, so levels may lie further from one edge or both than is given, and one just inside the true gap may be missed. The edges' error also passes into the formation energies of charged states, and of those with a shallow or localised carrier.", "The remaining notes are on the crystal's structure and ground state.", "Only estimates put some other structures of this formula higher, so one may still be lower. They rest partly on a stored DFT result in ABINIT's r²SCAN, shifted by a fit to the scale of our DFT code's r²SCAN, and partly on structures that a learned potential relaxed, and DFT didn't."]}, "run_times": {"this_property": ["Our DFT code, r²SCAN single point (28 atoms, 36 k-points): 11 s on 4 vCPUs (AMD EPYC).", "Our DFT code, HSE06 single point (28 atoms, 16 k-points): 35 s on 16 vCPUs (AMD EPYC).", "Our DFT code, r²SCAN single point with band energies (28 atoms, 90 k-points, bands at 4 k-points): 19 s on 4 vCPUs (AMD EPYC).", "Our DFT code, r²SCAN DFPT Γ-point phonons, permittivity and Born charges with their ground state (28 atoms, 36 k-points, further k-points of its own for the field's response): 73 s on 16 vCPUs (Intel Xeon).", "pydefect, finite-size charge corrections, 20 runs: 2 to 3 s each on 4 vCPUs (AMD EPYC), summing to 55 s.", "Its runs, timed or not, include those on the perfect crystal, and any on an element, but not those behind its hull of competing phases."]}}